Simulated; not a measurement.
{"formula": "NaCrAsO", "space_group": "Pmma", "property": "optical response and colour of a metal", "method": {"name": "r²SCAN", "program": "dft", "known_error": "In our tests on 21 metals, its reflectance near 633 nm missed the measured one by 4 percentage points in the median, but by 19 to 28 in copper, TiN and AuAl₂, and in an earlier test by 38 in VN."}, "notes": ["The spectrum is that of independent particles, without local fields or spin–orbit coupling. The free electrons' damping isn't calculated, but taken as 0.1 eV. The transitions between bands are smeared by 0.1 eV, and their lifetimes, which would smooth peaks and dips, are left out.", "A reflectance is a flat surface's at normal incidence, and the colour is that of its mirror reflection in daylight. They and ε are means over polarisations. The film is free-standing and has that mean ε, and the sunlight is AM1.5G. The sphere is far smaller than the wavelength, and a value for a range is a mean over photon energy.", "These are the figures of the magnetic order that is given, and can change much with that order. The plasma energy and colour can be far off if the moments are false.", "The lowest plasmon is taken as the first energy at which ε₁ rises through zero with an ε₂ under 2, or under 5 if that zero is sharp. The strongest peak of energy loss can lie far higher.", "The remaining notes are on the crystal's structure and ground state.", "r²SCAN can give a metal moments that are too large, or that the real one lacks, and can choose the wrong order."], "structure": {"cell": {"a": 5.557, "b": 3.508, "c": 6.959}, "sites": [["Na", "2e", 0.25, 0, 0.3709], ["Cr", "2b", 0, 0.5, 0], ["As", "2e", 0.25, 0, 0.8069], ["O", "2f", 0.25, 0.5, 0.1789]], "relaxed_in": "r²SCAN", "starting_structure": "a calculated one from the Open Quantum Materials Database"}, "values": {"unscreened_plasma_energy_of_free_electrons_eV": 2.27, "least_unscreened_plasma_energy_over_polarisations_eV": 0.93, "polarisation_of_plasmon_and_onset": "along b", "lowest_plasmon_eV": 7.47, "interband_onset_eV": null, "reflectance_percent": {"450 nm": 33, "550 nm": 30, "633 nm": 30, "650 nm": 30}, "permittivity_at_633_nm": {"ε1": 6.9, "ε2": 6.7}, "interband_ε2": {"0.5 eV": 7.4, "0.75 eV": 7.6, "1 eV": 9.1, "1.25 eV": 7.1, "1.5 eV": 4.9, "2 eV": 6.6, "3 eV": 9.9, "5 eV": 5.5}, "colour_CIELAB": {"L*": 62, "a*": 0, "b*": -4, "C*": 4}, "sunlight_absorbed_by_an_opaque_piece_percent": 67, "daylight_through_a_10_nm_film_percent": 50, "width_of_hyperbolic_range_eV": 0.1, "absorption_of_a_small_sphere_in_water_um2_per_um3": {"400 to 700 nm": 11, "700 to 1350 nm": 6.6}, "mean_interband_ε2_from_800_to_2500_nm": 7.3}, "ground_state": {"method": "r²SCAN", "program": "dft", "energy_above_hull_meV_per_atom": 266, "magnetic_order": "ferromagnetic"}, "notes_on_the_results": {"notes": ["The free electrons' plasma energy is 2.27 eV (2.3 along a, 3.1 along b and 0.9 along c). The plasmon is given for light polarised along b, where the crystal conducts best. That polarisation's ε₁ first rises through zero at 0.68 eV, but with an ε₂ of 9.6 that is too damped to count as a plasmon. The lowest zero that is sharp, or has little loss, is the plasmon at 7.47 eV. By axis, the lowest plasmons are: none under 8 eV (a zero at 0.64 eV is too damped) along a, 7.47 eV (a zero at 0.68 eV is too damped) along b and none under 8 eV (a zero at 0.37 eV is too damped) along c.", "Up to 8 eV, the mean ε₂ of the transitions between bands has local peaks of 9.3 at 1.0 eV and 11 at 3.8 eV. For light polarised along b, the ε₂ of the transitions between bands is already over 1 at 0.3 eV, the lowest energy that is looked at, so no onset is given. A clear window, in which it stays under 1 just above the plasmon, is looked for only where the plasmon lies under 5 eV.", "At 633 nm, by axis, ε is 6.8 + 8.0i along a, 6.3 + 9.8i along b and 7.7 + 2.2i along c. Depending on the polarisation, it reflects 32% along a, 36% along b and 23% along c, a contrast of 13 points.", "Between 0.5 and 5 eV, a small sphere of it in water absorbs with its most prominent peak at 1.32 eV, where its cross-section for each volume is 8.5 μm² per μm³ and ε is 1.8 + 7.6i for the polarisation that absorbs most. By 5 eV that cross-section has risen further, to 88. The sphere's plasmon needs ε₁ near −3.5 and a small ε₂.", "From 0.48 eV to 0.58 eV the crystal is hyperbolic: ε₁ is negative for one polarisation and positive for another, and in both larger in size than ε₂. The loss matters least at 0.51 eV, where ε is −8.0 + 16i along a, −19 + 13i along b and 4.2 + 2.9i along c. Its lower end is set by the positive ε₁, and just beyond it ε is 3.1 + 3.3i along c. Its upper end is set by the negative ε₁, and just beyond it ε is −9.3 + 9.6i along b."]}, "run_times": {"this_property": ["r²SCAN single point with independent-particle optics (8 atoms, 672 k-points, 336-point k-mesh for the optics, 99 bands, k·p interpolation between the k-points, spin-polarised): 43 s on 16 vCPUs (Intel Xeon)."]}}